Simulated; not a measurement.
{"formula": "Ti2GaC0.25N0.75", "space_group": "P6_3/mmc", "property": "random alloy", "of": {"alloy": "Ti2GaC1-xNx", "x": 0.75}, "method": {"name": "r²SCAN on a special quasirandom cell of 64 atoms, at 0 K and without the entropy of mixing", "program": "The DFT code, and icet 4.0 for the arrangement", "known_error": "We have no test on such alloys, and in our tests on eight alloys of two metals, the mixing energy missed the measured or fitted one by 17 meV per atom on average, and by 48 in Cu–Au."}, "notes": ["Neither end member was found to have moments, and the cell was calculated without spin.", "The cell holds only 4 C atoms, so it is a rough stand-in for a random alloy.", "The distances are means over each shared site's 6 nearest atoms.", "Our list of phases has no other structure of this formula, so none was compared."], "structure": {"cell": {"a": 3.018, "c": 13.241}, "sites": [["Ti", "4f", "1/3", "2/3", 0.5866], ["Ga", "2c", "1/3", "2/3", 0.25], [{"C": 0.25, "N": 0.75}, "2a", 0, 0, 0]], "relaxed_in": "r²SCAN", "starting_structure": "one between the relaxed Ti2GaC and Ti2GaN, both begun in the structure of Ti2GaC, which is a calculated one from the Materials Project"}, "values": {"mixing_energy_meV_per_atom": -9.9, "interaction_parameter_eV_per_shared_site": -0.211, "formation_energy_eV_per_atom": -1.217, "density_g_per_cm3": 5.69, "volume_Å3_per_atom": 13.05, "volume_above_vegards_law_percent": -0.1, "mean_nearest_neighbour_distances_Å": {"Ti–C": 2.1, "Ti–N": 2.08}}, "ground_state": {"method": "r²SCAN", "program": "dft", "energy_above_hull_meV_per_atom": 0}, "notes_on_the_results": {"notes": ["The mixing energy takes the end members on the cell's own k-points, and would be −9.9 meV per atom with them on their usual meshes. In our tests on small cells of metals, the k-points left errors of up to 4 meV per atom in the mixing energy.", "The structure is the supercell's average, in Ti2GaC's symmetry, and the atoms lie up to 0.03 Å from its sites. A learned potential took the relaxation's first steps, and DFT finished it.", "The formation energy is relative to ω-Ti (lower in r²SCAN than its usual form), α-Ga, graphite and N₂ molecules."]}, "run_times": {"this_property": ["r²SCAN single point, 10 runs (8 atoms): from 5 s (432 k-points, light settings) to 14 s (1,024 k-points) on 4 vCPUs, summing to 82 s.", "r²SCAN single point, 3 runs: from 19 s (8 atoms, 960 k-points) to 3.1 min (64 atoms, 120 k-points) on 16 vCPUs (AMD EPYC), summing to 3.8 min.", "r²SCAN relaxation, 2 runs (8 atoms, 432 k-points, 6 steps): 10 to 17 s each on 4 vCPUs.", "r²SCAN relaxation, 2 runs (4 steps): 7 s (8 atoms, 1,156 k-points) and 2.6 min (64 atoms, 60 k-points) on 16 vCPUs (AMD EPYC).", "r²SCAN single point with band energies, 2 runs (8 atoms, 507 k-points): 13 s (bands at 164 k-points) and 13 s (bands at 174 k-points) on 4 vCPUs.", "The learned potential PET-MAD, first guess at the structure, which DFT may not use (8 atoms): 14 s on 4 vCPUs (AMD EPYC).", "The learned potential PET-MAD, relaxations of the shaken end members, with the choice of their supercell (64 atoms): 40 s on 4 vCPUs (AMD EPYC).", "icet and the learned potential PET-MAD, search for a special quasirandom structure, and its relaxation to start DFT from (64 atoms): 41 s on 4 vCPUs (AMD EPYC).", "Together these used 2.0 vCPU-hours.", "Its runs, timed or not, include those on its pure end members."]}}